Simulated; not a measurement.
{"formula": "NiPdIrO6", "space_group": "P-31c", "property": "refractive index and optical absorption", "method": {"name": "r²SCAN+U by independent particles, moved to HSE06's gap, without excitons, local fields, phonons or spin–orbit coupling", "program": "dft", "known_error": "Our tests don't cover a spectrum that fails its checks."}, "notes": ["Coordinates of k are in the reciprocal axes of the conventional cell.", "The remaining notes are on the crystal's structure and ground state.", "The magnetic orders were compared without spin–orbit coupling, which is strong on Ir, and can change which is lowest.", "r²SCAN+U can choose the wrong magnetic order, or give one to a crystal that really has none."], "caution": "Some of these results are doubtful; see the notes after them.", "structure": {"cell": {"a": 5.051, "c": 8.657}, "sites": [["Ni", "2b", 0, 0, 0], ["Pd", "2c", "1/3", "2/3", 0.25], ["Ir", "2d", "2/3", "1/3", 0.25], ["O", "12i", 0.0091, 0.3529, 0.6274]], "relaxed_in": "r²SCAN+U (U = 2.4 eV on Ni)", "starting_structure": "a calculated one from the Alexandria database"}, "values": {"refractive_index_at_589_nm": null, "onset_of_direct_absorption_at_1_per_μm_eV": null}, "ground_state": {"method": "r²SCAN+U", "program": "dft", "energy_above_hull_meV_per_atom": 85, "magnetic_order": "ferrimagnetic", "kind_of_order_is_decided_in_this_method": false}, "notes_on_the_results": {"notes": ["The unshifted direct gap is under 0.15 eV. The dipoles grow as one over that gap, and a shift doesn't shrink them, so the absorption near the edge can be far too high. So none of the figures in these notes is given as a value.", "Optical spectrum by independent particles, in the DFT code with r²SCAN+U, without excitons, local fields, phonons or spin–orbit coupling. Every transition is moved up by 0.81 eV, which makes the least direct gap 0.93 eV, as in HSE06. The band gap in HSE06 is 0.88 eV, and without phonons nothing is absorbed between the two.", "The transition across r²SCAN+U's least direct gap, at a point near k = (0.65, −0.33, 0.34), is weak: its Kane energy 2|p|²/m is 0.05 eV, as a mean over polarisations (0.07 across c and 0.00 along c). That is summed over the 2 transitions within about 0.03 eV of the lowest. The first one at that point whose mean Kane energy is 1 eV or more lies 0.72 eV higher.", "Averaged over polarisations, absorption reaches 1 per μm (10⁴ cm⁻¹) at 0.93 eV, which is 0.05 eV above the band gap of 0.88 eV, and 10 per μm at 1.59 eV. At 589 nm (2.10 eV) it is 31 per μm.", "Some polarisation reaches 1 per μm at 0.93 eV, and at 1.14 eV all of them do, a spread of 0.21 eV. By axis, it is first reached at 0.93 eV across c and 1.14 eV along c.", "Up to 8 eV, the mean ε₂, smoothed by 0.1 eV, has peaks of 17 at 1.8 eV, 9.2 at 2.9 eV, 7.8 at 4.5 eV and 6.1 at 7.1 eV.", "With the ions held, the mean permittivity is 12.12 in the static limit, for a long-wave index of 3.48 and a birefringence of 0.245. At 589 nm the mean refractive index is 2.86 (3.28 across c and 2.05 along c), with a birefringence of 1.228. That photon's energy lies above the direct gap, so the index there is the real part of a complex one, and can change fast with the wavelength. The mean index rises by 0.5048 from 656 to 486 nm, for an Abbe number of 3.7, which doesn't count, since the crystal absorbs at or near those wavelengths.", "Sunlight (AM1.5G) offers 52.1 mA/cm² above the band gap of 0.88 eV, of which a film 500 nm thick on a mirror, with no reflection at its front, absorbs 51.4 by direct transitions. With only the radiative loss of a perfect absorber with that gap, the film's efficiency would be 28.1%.", "The shift exceeds the gap that it corrects, so the strength of the absorption near the edge is uncertain. In a magnet one shift for all transitions is crude, and those within an ion's own shell, which colour many such crystals, are missing. If p, d or f levels of Ir form a band edge, spin–orbit coupling mixes them, which can brighten a weak or forbidden transition, though not one that parity forbids, and can shrink the spread between polarisations.", "HSE06 can hold up moments and open a false gap in a compound of a 4d or 5d metal that is really a metal, as many ruthenates and molybdates are.", "The remaining notes are on the crystal's structure and ground state.", "The magnetic order is undecided, since the lowest states are too close to rank with confidence.", "The gap depends on the order: in r²SCAN+U and on the same k-points, another state, with opposed spins and no net moment, has a gap that is 0.23 eV wider.", "The crystal has moments on Ir, which has no U, and in our tests on such compounds so narrow a gap in r²SCAN+U was typically a seventh of HSE06's."]}, "run_times": {"this_property": ["HSE06 single point with band energies, 4 runs (18 atoms, 48 k-points, spin-polarised): from 90 s (bands at 12 k-points) to 2.6 min (bands at 11 k-points) on 16 vCPUs (Intel Xeon), summing to 7.6 min.", "PBEsol+U single point, 4 runs (18 atoms, 18 k-points, spin-polarised): 14 to 29 s each on 4 vCPUs (Intel Xeon), summing to 71 s.", "PBEsol+U search for the lowest filling of the orbitals (18 atoms, 18 k-points, spin-polarised, light settings): 21 s on 4 vCPUs (Intel Xeon).", "r²SCAN+U single point with independent-particle optics (18 atoms, 320 k-points, 166 bands, k·p interpolation between the k-points, spin-polarised): 81 s on 16 vCPUs (Intel Xeon).", "r²SCAN+U single point with independent-particle optics (18 atoms, 320 k-points, 1 k-point for the optics, 51 empty bands, spin-polarised): 53 s on 16 vCPUs (Intel Xeon).", "Together these used 2.7 vCPU-hours."]}}